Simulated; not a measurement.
{"formula": "YMnGaO5", "space_group": "Pbam", "property": "infrared spectrum", "method": {"name": "r²SCAN+U (U = 1.7 eV on Mn), from the harmonic vibrations at Γ and the Born charges, with those charges from Berry phases, and with the electronic permittivity in HSE06", "program": "dft", "known_error": "In our tests of r²SCAN on 200 measured infrared and Raman lines of 41 crystals, half of the frequencies were within 1.6% and nine in ten within 7%, soft ones worst, but no intensity was compared with a measurement; none of those tests was on a magnet."}, "notes": ["In our tests HSE06's electronic permittivity was 5% below the measured one in MnO, and 7 to 25% below PBEsol+U's in four oxides.", "By symmetry, the optical modes are 13Ag + 13B1g + 11B2g + 11B3g, seen in Raman spectra alone; 8B1u + 14B2u + 14B3u, seen in infrared spectra alone; and 9Au, seen in neither.", "Only a few kinds of bond are examined in naming a mode's motion, so it may also stretch others.", "The lines are at their harmonic, transverse frequencies. Stability away from Γ wasn't calculated. Intensities are areas, averaged over directions and for a mole of the formula as it's written. A relative one has the largest as 100, and is null where symmetry forbids the line. Brackets give the direction of the field that is absorbed. Only the main shares of the kinetic energy are given.", "The remaining notes are on the crystal's structure and ground state.", "In our tests on oxides, the gap in r²SCAN with a U missed measured ones by 0.5 eV on average, and was about as often too wide as too narrow.", "r²SCAN+U can choose the wrong magnetic order, or give one to a crystal that really has none."], "caution": "The crystal's structure or ground state is in some doubt; see the notes after the results.", "values": {"infrared_active_lines": 36, "strongest_line_cm-1": 443, "its_intensity_km_per_mol": 1469, "total_intensity_km_per_mol": 6879, "highest_polar_longitudinal_frequency_cm-1": 786, "lines": [{"frequency_cm-1": 112, "symmetry": "B2u (∥ b)", "relative_intensity": 0, "raman_active": false, "kinetic_energy": "O 34%, Y 30%, Mn 23%"}, {"frequency_cm-1": 125, "symmetry": "B3u (∥ a)", "relative_intensity": 0, "raman_active": false, "kinetic_energy": "Ga 36%, Y 23%, O 22%"}, {"frequency_cm-1": 129, "symmetry": "B2g", "relative_intensity": null, "raman_active": true, "kinetic_energy": "Y 66%, Ga 20%"}, {"frequency_cm-1": 142, "symmetry": "Au", "relative_intensity": null, "raman_active": false, "kinetic_energy": "Y 46%, Ga 24%, O 16%"}, {"frequency_cm-1": 143, "symmetry": "Au", "relative_intensity": null, "raman_active": false, "kinetic_energy": "Mn 48%, O 32%, Y 18%"}, {"frequency_cm-1": 145, "symmetry": "Ag", "relative_intensity": null, "raman_active": true, "kinetic_energy": "Y 83%"}, {"frequency_cm-1": 148, "symmetry": "B3g", "relative_intensity": null, "raman_active": true, "kinetic_energy": "Y 79%"}, {"frequency_cm-1": 164, "symmetry": "B3u (∥ a)", "relative_intensity": 4, "raman_active": false, "kinetic_energy": "Y 46%, Ga 36%"}, {"frequency_cm-1": 165, "symmetry": "B1u (∥ c)", "relative_intensity": 2, "raman_active": false, "kinetic_energy": "Mn 43%, Y 25%, O 23%"}, {"frequency_cm-1": 175, "symmetry": "B2u (∥ b)", "relative_intensity": 0, "raman_active": false, "kinetic_energy": "Ga 64%, Y 20%"}, {"frequency_cm-1": 180, "symmetry": "B1g", "relative_intensity": null, "raman_active": true, "kinetic_energy": "Y 58%, Ga 29%"}, {"frequency_cm-1": 187, "symmetry": "Ag", "relative_intensity": null, "raman_active": true, "kinetic_energy": "Y 62%, Ga 19%, O 18%"}, {"frequency_cm-1": 187, "symmetry": "B3g", "relative_intensity": null, "raman_active": true, "kinetic_energy": "Ga 49%, O 26%"}, {"frequency_cm-1": 190, "symmetry": "B3u (∥ a)", "relative_intensity": 4, "raman_active": false, "kinetic_energy": "Y 68%, Ga 26%"}, {"frequency_cm-1": 191, "symmetry": "B2u (∥ b)", "relative_intensity": 1, "raman_active": false, "kinetic_energy": "Y 57%, Ga 28%"}, {"frequency_cm-1": 204, "symmetry": "B2g", "relative_intensity": null, "raman_active": true, "kinetic_energy": "Ga 57%, Y 19%, Mn 16%"}, {"frequency_cm-1": 212, "symmetry": "B1g", "relative_intensity": null, "raman_active": true, "kinetic_energy": "O 73%, Ga 25%"}, {"frequency_cm-1": 212, "symmetry": "B3u (∥ a)", "relative_intensity": 0, "raman_active": false, "kinetic_energy": "O 61%, Y 16%"}, {"frequency_cm-1": 215, "symmetry": "B3g", "relative_intensity": null, "raman_active": true, "kinetic_energy": "O 48%, Ga 27%, Mn 24%"}, {"frequency_cm-1": 219, "symmetry": "B2u (∥ b)", "relative_intensity": 9, "raman_active": false, "kinetic_energy": "Y 48%, O 44%"}, {"frequency_cm-1": 223, "symmetry": "Ag", "relative_intensity": null, "raman_active": true, "kinetic_energy": "Ga 92%"}, {"frequency_cm-1": 225, "symmetry": "B2g", "relative_intensity": null, "raman_active": true, "kinetic_energy": "O 56%, Mn 41%"}, {"frequency_cm-1": 235, "symmetry": "Ag", "relative_intensity": null, "raman_active": true, "kinetic_energy": "O 67%, Y 30%"}, {"frequency_cm-1": 236, "symmetry": "B1g", "relative_intensity": null, "raman_active": true, "kinetic_energy": "Y 82%"}, {"frequency_cm-1": 237, "symmetry": "Au", "relative_intensity": null, "raman_active": false, "kinetic_energy": "Ga 45%, Y 34%, O 19%"}, {"frequency_cm-1": 260, "symmetry": "B1g", "relative_intensity": null, "raman_active": true, "kinetic_energy": "Ga 41%, Y 33%, O 26%"}, {"frequency_cm-1": 265, "symmetry": "B2u (∥ b)", "relative_intensity": 9, "raman_active": false, "kinetic_energy": "O 46%, Ga 30%, Mn 23%"}, {"frequency_cm-1": 274, "symmetry": "B3u (∥ a)", "relative_intensity": 16, "raman_active": false, "kinetic_energy": "O 37%, Ga 35%, Mn 19%"}, {"frequency_cm-1": 278, "symmetry": "B1u (∥ c)", "relative_intensity": 8, "raman_active": false, "kinetic_energy": "Y 44%, Ga 40%"}, {"frequency_cm-1": 285, "symmetry": "B3g", "relative_intensity": null, "raman_active": true, "kinetic_energy": "O 56%, Mn 37%"}, {"frequency_cm-1": 292, "symmetry": "B1g", "relative_intensity": null, "raman_active": true, "kinetic_energy": "Ga 71%, Y 19%"}, {"frequency_cm-1": 300, "symmetry": "B2g", "relative_intensity": null, "raman_active": true, "kinetic_energy": "O 54%, Mn 35%"}, {"frequency_cm-1": 302, "symmetry": "Ag", "relative_intensity": null, "raman_active": true, "kinetic_energy": "Ga 71%, Y 17%"}, {"frequency_cm-1": 311, "symmetry": "B3g", "relative_intensity": null, "raman_active": true, "kinetic_energy": "O 56%, Mn 43%"}, {"frequency_cm-1": 315, "symmetry": "B1u (∥ c)", "relative_intensity": 0, "raman_active": false, "kinetic_energy": "O 96%"}, {"frequency_cm-1": 316, "symmetry": "Au", "relative_intensity": null, "raman_active": false, "kinetic_energy": "O 94%"}, {"frequency_cm-1": 320, "symmetry": "B2g", "relative_intensity": null, "raman_active": true, "kinetic_energy": "O 74%, Mn 25%"}, {"frequency_cm-1": 335, "symmetry": "B2u (∥ b)", "relative_intensity": 21, "raman_active": false, "kinetic_energy": "O 74%, Mn 19%"}, {"frequency_cm-1": 343, "symmetry": "B3u (∥ a)", "relative_intensity": 3, "raman_active": false, "kinetic_energy": "O 58%, Mn 33%"}, {"frequency_cm-1": 348, "symmetry": "B2g", "relative_intensity": null, "raman_active": true, "kinetic_energy": "O 49%, Mn 42%"}, {"frequency_cm-1": 352, "symmetry": "B3g", "relative_intensity": null, "raman_active": true, "kinetic_energy": "O 54%, Mn 43%"}, {"frequency_cm-1": 360, "symmetry": "Ag", "relative_intensity": null, "raman_active": true, "kinetic_energy": "O 95%"}, {"frequency_cm-1": 370, "symmetry": "B2u (∥ b)", "relative_intensity": 3, "raman_active": false, "kinetic_energy": "O 55%, Mn 26%"}, {"frequency_cm-1": 374, "symmetry": "B3u (∥ a)", "relative_intensity": 24, "raman_active": false, "kinetic_energy": "O 81%"}, {"frequency_cm-1": 375, "symmetry": "Au", "relative_intensity": null, "raman_active": false, "kinetic_energy": "O 83%", "motion": "stretches Ga–O"}, {"frequency_cm-1": 383, "symmetry": "B3u (∥ a)", "relative_intensity": 10, "raman_active": false, "kinetic_energy": "O 86%"}, {"frequency_cm-1": 386, "symmetry": "B1u (∥ c)", "relative_intensity": 8, "raman_active": false, "kinetic_energy": "O 90%", "motion": "stretches Ga–O"}, {"frequency_cm-1": 401, "symmetry": "B1g", "relative_intensity": null, "raman_active": true, "kinetic_energy": "O 92%"}, {"frequency_cm-1": 408, "symmetry": "B2g", "relative_intensity": null, "raman_active": true, "kinetic_energy": "O 96%", "motion": "stretches Ga–O"}, {"frequency_cm-1": 411, "symmetry": "B3g", "relative_intensity": null, "raman_active": true, "kinetic_energy": "O 97%", "motion": "stretches Ga–O"}, {"frequency_cm-1": 418, "symmetry": "B2u (∥ b)", "relative_intensity": 8, "raman_active": false, "kinetic_energy": "O 89%"}, {"frequency_cm-1": 441, "symmetry": "B3g", "relative_intensity": null, "raman_active": true, "kinetic_energy": "O 66%, Mn 27%", "motion": "stretches Mn–O"}, {"frequency_cm-1": 443, "symmetry": "B1u (∥ c)", "relative_intensity": 100, "raman_active": false, "kinetic_energy": "O 74%, Ga 16%"}, {"frequency_cm-1": 446, "symmetry": "Ag", "relative_intensity": null, "raman_active": true, "kinetic_energy": "Mn 64%, O 32%"}, {"frequency_cm-1": 446, "symmetry": "B1g", "relative_intensity": null, "raman_active": true, "kinetic_energy": "Mn 53%, O 41%"}, {"frequency_cm-1": 451, "symmetry": "Au", "relative_intensity": null, "raman_active": false, "kinetic_energy": "O 86%"}, {"frequency_cm-1": 458, "symmetry": "B2g", "relative_intensity": null, "raman_active": true, "kinetic_energy": "O 65%, Mn 26%", "motion": "stretches Mn–O"}, {"frequency_cm-1": 465, "symmetry": "B3u (∥ a)", "relative_intensity": 7, "raman_active": false, "kinetic_energy": "O 91%", "motion": "stretches Mn–O and Ga–O"}, {"frequency_cm-1": 467, "symmetry": "Ag", "relative_intensity": null, "raman_active": true, "kinetic_energy": "O 97%"}, {"frequency_cm-1": 482, "symmetry": "Au", "relative_intensity": null, "raman_active": false, "kinetic_energy": "O 75%, Mn 25%", "motion": "stretches Mn–O"}, {"frequency_cm-1": 482, "symmetry": "B1u (∥ c)", "relative_intensity": 62, "raman_active": false, "kinetic_energy": "O 79%, Mn 20%", "motion": "stretches Mn–O"}, {"frequency_cm-1": 484, "symmetry": "B2u (∥ b)", "relative_intensity": 18, "raman_active": false, "kinetic_energy": "O 83%"}, {"frequency_cm-1": 487, "symmetry": "B2g", "relative_intensity": null, "raman_active": true, "kinetic_energy": "O 98%", "motion": "stretches Mn–O"}, {"frequency_cm-1": 495, "symmetry": "B2u (∥ b)", "relative_intensity": 80, "raman_active": false, "kinetic_energy": "O 82%, Mn 17%", "motion": "stretches Mn–O"}, {"frequency_cm-1": 496, "symmetry": "B3g", "relative_intensity": null, "raman_active": true, "kinetic_energy": "O 99%", "motion": "stretches Mn–O"}, {"frequency_cm-1": 505, "symmetry": "B3u (∥ a)", "relative_intensity": 1, "raman_active": false, "kinetic_energy": "O 86%"}, {"frequency_cm-1": 513, "symmetry": "B1g", "relative_intensity": null, "raman_active": true, "kinetic_energy": "O 87%"}, {"frequency_cm-1": 526, "symmetry": "Ag", "relative_intensity": null, "raman_active": true, "kinetic_energy": "O 94%"}, {"frequency_cm-1": 526, "symmetry": "B2g", "relative_intensity": null, "raman_active": true, "kinetic_energy": "O 96%", "motion": "stretches Mn–O"}, {"frequency_cm-1": 541, "symmetry": "B3g", "relative_intensity": null, "raman_active": true, "kinetic_energy": "O 97%", "motion": "stretches Mn–O"}, {"frequency_cm-1": 543, "symmetry": "Au", "relative_intensity": null, "raman_active": false, "kinetic_energy": "O 96%", "motion": "stretches Mn–O and Ga–O"}, {"frequency_cm-1": 549, "symmetry": "B3u (∥ a)", "relative_intensity": 6, "raman_active": false, "kinetic_energy": "O 73%, Mn 24%", "motion": "stretches Mn–O"}, {"frequency_cm-1": 554, "symmetry": "B2u (∥ b)", "relative_intensity": 0, "raman_active": false, "kinetic_energy": "O 88%"}, {"frequency_cm-1": 560, "symmetry": "B1g", "relative_intensity": null, "raman_active": true, "kinetic_energy": "O 89%"}, {"frequency_cm-1": 574, "symmetry": "Ag", "relative_intensity": null, "raman_active": true, "kinetic_energy": "O 86%", "motion": "stretches Mn–O and Ga–O"}, {"frequency_cm-1": 578, "symmetry": "B2u (∥ b)", "relative_intensity": 2, "raman_active": false, "kinetic_energy": "O 83%", "motion": "stretches Mn–O"}, {"frequency_cm-1": 579, "symmetry": "B1u (∥ c)", "relative_intensity": 0, "raman_active": false, "kinetic_energy": "O 98%", "motion": "stretches Mn–O"}, {"frequency_cm-1": 586, "symmetry": "B1g", "relative_intensity": null, "raman_active": true, "kinetic_energy": "O 84%, Mn 16%", "motion": "stretches Mn–O"}, {"frequency_cm-1": 608, "symmetry": "B3u (∥ a)", "relative_intensity": 4, "raman_active": false, "kinetic_energy": "O 90%"}, {"frequency_cm-1": 623, "symmetry": "B1g", "relative_intensity": null, "raman_active": true, "kinetic_energy": "O 94%", "motion": "stretches Ga–O"}, {"frequency_cm-1": 628, "symmetry": "B3g", "relative_intensity": null, "raman_active": true, "kinetic_energy": "O 93%", "motion": "stretches Ga–O and Mn–O"}, {"frequency_cm-1": 632, "symmetry": "B2g", "relative_intensity": null, "raman_active": true, "kinetic_energy": "O 94%", "motion": "stretches Ga–O and Mn–O"}, {"frequency_cm-1": 642, "symmetry": "B1u (∥ c)", "relative_intensity": 5, "raman_active": false, "kinetic_energy": "O 98%", "motion": "stretches Mn–O"}, {"frequency_cm-1": 644, "symmetry": "Ag", "relative_intensity": null, "raman_active": true, "kinetic_energy": "O 91%", "motion": "stretches Ga–O"}, {"frequency_cm-1": 647, "symmetry": "B3u (∥ a)", "relative_intensity": 25, "raman_active": false, "kinetic_energy": "O 91%", "motion": "stretches Ga–O and Mn–O"}, {"frequency_cm-1": 648, "symmetry": "Ag", "relative_intensity": null, "raman_active": true, "kinetic_energy": "O 97%", "motion": "stretches Ga–O and Mn–O"}, {"frequency_cm-1": 650, "symmetry": "B2u (∥ b)", "relative_intensity": 17, "raman_active": false, "kinetic_energy": "O 92%", "motion": "stretches Ga–O and Mn–O"}, {"frequency_cm-1": 660, "symmetry": "Au", "relative_intensity": null, "raman_active": false, "kinetic_energy": "O 99%", "motion": "stretches Mn–O"}, {"frequency_cm-1": 694, "symmetry": "B1g", "relative_intensity": null, "raman_active": true, "kinetic_energy": "O 95%", "motion": "stretches Ga–O and Mn–O"}, {"frequency_cm-1": 741, "symmetry": "B2u (∥ b)", "relative_intensity": 0, "raman_active": false, "kinetic_energy": "O 87%", "motion": "stretches Mn–O and Ga–O"}, {"frequency_cm-1": 754, "symmetry": "B3u (∥ a)", "relative_intensity": 9, "raman_active": false, "kinetic_energy": "O 85%", "motion": "stretches Mn–O and Ga–O"}, {"frequency_cm-1": 775, "symmetry": "Ag", "relative_intensity": null, "raman_active": true, "kinetic_energy": "O 96%", "motion": "stretches Ga–O and Mn–O"}, {"frequency_cm-1": 778, "symmetry": "B1g", "relative_intensity": null, "raman_active": true, "kinetic_energy": "O 95%", "motion": "stretches Ga–O and Mn–O"}]}, "structure": {"cell": {"a": 7.269, "b": 8.466, "c": 5.672}, "sites": [["Y", "4g", 0.1339, 0.3311, 0], ["Mn", "4e", 0, 0, 0.2516], ["Ga", "4h", 0.1081, 0.646, 0.5], ["O", "4f", 0, 0.5, 0.2719], ["O", "4g", 0.1604, 0.057, 0], ["O", "4h", 0.1508, 0.0697, 0.5], ["O", "8i", 0.106, 0.7948, 0.2438]], "relaxed_in": "r²SCAN+U (U = 1.7 eV on Mn)", "starting_structure": "a calculated one from the Materials Project"}, "ground_state": {"method": "r²SCAN+U", "program": "dft", "energy_above_hull_meV_per_atom": 0, "magnetic_order": "ferromagnetic", "kind_of_order_is_decided_in_this_method": false}, "notes_on_the_results": {"notes": ["The Born charges, as means over directions and each element's atoms, are 3.80 for Y, 3.94 for Mn, 3.41 for Ga and −2.23 for O. A line's dipole needn't follow from the mean Born charges, since their principal values run from 2.30 to 5.59 for Mn and from −3.13 to −0.84 for O.", "The remaining notes are on the crystal's structure and ground state.", "The magnetic order is undecided, since the lowest states are too close to rank with confidence.", "The gap depends on the order: in r²SCAN+U and on the same k-points, another state, with opposed spins and no net moment, has a gap that is 0.26 eV wider."]}, "run_times": {"this_property": ["r²SCAN+U finite-difference Γ-point phonons with their ground state (32 atoms, 48 k-points, spin-polarised): 11 min on 16 vCPUs (AMD EPYC).", "r²SCAN+U single point with Berry-phase polarisation, 29 runs (32 atoms, 80 k-points, spin-polarised): 22 to 56 s each on 16 vCPUs (AMD EPYC), summing to 21 min.", "HSE06 single point (32 atoms, 3×3×3 k-mesh, spin-polarised): 55 s on 16 vCPUs (AMD EPYC).", "HSE06 DFPT permittivity and Born charges with their ground state (32 atoms, 3×3×3 k-mesh, further k-points of its own for the field's response, spin-polarised): 8.1 min on 32 vCPUs (AMD EPYC).", "Together these used 13 vCPU-hours."]}}